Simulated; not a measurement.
{"formula": "Sr2ZnAsP", "space_group": "Cmc2_1", "property": "Raman spectrum", "method": {"name": "harmonic modes at Γ, from force constants by displacements in r²SCAN+rVV10, and Born charges and Raman tensors by perturbation theory in r²SCAN, with Placzek's formula for a powder's areas at 532 nm and 300 K, off resonance", "program": "The DFT code, with our own scripts for the modes, their symmetries and their areas", "known_error": "In our tests on 40 insulators, half of 110 measured Raman lines were met within 1.4%, and nine in ten within 7%; the line of largest area was the one that is measured strongest in 8 of 10 crystals (whose spectra we took from memory), and no efficiency was set against a measured one."}, "notes": ["Strongest means of largest area. Widths aren't calculated, and a narrow line may stand taller.", "Only a few kinds of bond are examined in naming a mode's motion, so it may also stretch others.", "Stability away from Γ wasn't calculated."], "caution": "Some of these results are doubtful; see the notes after them.", "structure": {"cell": {"a": 4.242, "b": 16.143, "c": 7.559}, "sites": [["Sr", "4a", 0, 0.0352, 0], ["Sr", "4a", 0, 0.2102, 0.3392], ["Zn", "4a", 0, 0.4053, 0.1476], ["As", "4a", 0, 0.4357, 0.7963], ["P", "4a", 0, 0.1642, 0.723]], "relaxed_in": "r²SCAN+rVV10", "starting_structure": "a calculated one from the Open Quantum Materials Database"}, "values": {"lines_allowed_by_symmetry": 27, "strongest_line_cm-1": 105, "strongest_line_percent_of_area": 21, "strongest_line_efficiency_1e-9_per_cm_per_sr": 860, "total_efficiency_1e-9_per_cm_per_sr": 4200, "lines": [{"frequency_cm-1": 75, "symmetry": "A1", "area_percent_of_strongest": 23, "kinetic_energy_and_motion": "Zn 49%, Sr 34%"}, {"frequency_cm-1": 75, "symmetry": "B2", "area_percent_of_strongest": 8, "kinetic_energy_and_motion": "Zn 58%, Sr 28%"}, {"frequency_cm-1": 81, "symmetry": "A1", "area_percent_of_strongest": 12, "kinetic_energy_and_motion": "Zn 41%, Sr 34%, As 20%"}, {"frequency_cm-1": 85, "symmetry": "A2", "area_percent_of_strongest": 27, "kinetic_energy_and_motion": "Sr 79%"}, {"frequency_cm-1": 95, "symmetry": "B1", "area_percent_of_strongest": 4, "kinetic_energy_and_motion": "Sr 91%"}, {"frequency_cm-1": 95, "symmetry": "A1", "area_percent_of_strongest": 27, "kinetic_energy_and_motion": "Sr 62%, Zn 28%"}, {"frequency_cm-1": 105, "symmetry": "A1", "area_percent_of_strongest": 100, "kinetic_energy_and_motion": "Sr 84%"}, {"frequency_cm-1": 109, "symmetry": "A2", "area_percent_of_strongest": 4, "kinetic_energy_and_motion": "Zn 46%, Sr 44%"}, {"frequency_cm-1": 111, "symmetry": "B2", "area_percent_of_strongest": 5, "kinetic_energy_and_motion": "Sr 64%, Zn 33%"}, {"frequency_cm-1": 128, "symmetry": "B1", "area_percent_of_strongest": 1, "kinetic_energy_and_motion": "Zn 61%, As 17%"}, {"frequency_cm-1": 132, "symmetry": "A2", "area_percent_of_strongest": "<1", "kinetic_energy_and_motion": "Sr 65%, Zn 28%"}, {"frequency_cm-1": 133, "symmetry": "B2", "area_percent_of_strongest": 9, "kinetic_energy_and_motion": "Sr 50%, Zn 28%"}, {"frequency_cm-1": 140, "symmetry": "B2", "area_percent_of_strongest": 15, "kinetic_energy_and_motion": "As 49%, Sr 47%"}, {"frequency_cm-1": 148, "symmetry": "A1", "area_percent_of_strongest": 69, "kinetic_energy_and_motion": "As 50%, Sr 32%"}, {"frequency_cm-1": 150, "symmetry": "A2", "area_percent_of_strongest": 15, "kinetic_energy_and_motion": "As 90%"}, {"frequency_cm-1": 156, "symmetry": "A1", "area_percent_of_strongest": 18, "kinetic_energy_and_motion": "Sr 48%, As 28%, Zn 19%"}, {"frequency_cm-1": 161, "symmetry": "B2", "area_percent_of_strongest": "<1", "kinetic_energy_and_motion": "Sr 44%, Zn 33%, As 21%"}, {"frequency_cm-1": 167, "symmetry": "B2", "area_percent_of_strongest": 10, "kinetic_energy_and_motion": "As 64%, Sr 34%"}, {"frequency_cm-1": 167, "symmetry": "A1", "area_percent_of_strongest": 34, "kinetic_energy_and_motion": "As 44%, Sr 40%, Zn 16%"}, {"frequency_cm-1": 172, "symmetry": "B1", "area_percent_of_strongest": 7, "kinetic_energy_and_motion": "As 54%, Sr 44%"}, {"frequency_cm-1": 181, "symmetry": "B2", "area_percent_of_strongest": 2, "kinetic_energy_and_motion": "Sr 68%, Zn 17%"}, {"frequency_cm-1": 238, "symmetry": "A1", "area_percent_of_strongest": 16, "kinetic_energy_and_motion": "P 84%"}, {"frequency_cm-1": 240, "symmetry": "B2", "area_percent_of_strongest": 6, "kinetic_energy_and_motion": "P 82%"}, {"frequency_cm-1": 250, "symmetry": "B1", "area_percent_of_strongest": 6, "kinetic_energy_and_motion": "P 79%, Zn 18%; stretches Zn–P"}, {"frequency_cm-1": 251, "symmetry": "A2", "area_percent_of_strongest": 2, "kinetic_energy_and_motion": "P 80%, Zn 18%; stretches Zn–P"}, {"frequency_cm-1": 257, "symmetry": "B2", "area_percent_of_strongest": 7, "kinetic_energy_and_motion": "P 89%"}, {"frequency_cm-1": 265, "symmetry": "A1", "area_percent_of_strongest": 59, "kinetic_energy_and_motion": "P 84%"}], "optical_modes_by_where_symmetry_allows_them": {"Raman": "5A2", "Raman and infrared": "9A1 + 4B1 + 9B2"}, "mean_electronic_permittivity": 8.7}, "ground_state": {"method": "r²SCAN+rVV10", "program": "dft", "energy_above_hull_meV_per_atom": 0, "magnetic_order": "none"}, "notes_on_the_results": {"notes": ["The line at 148 cm⁻¹ is 69% as strong as the strongest, so the calculation's error could make them change places.", "In the vibration at 105 cm⁻¹, with the largest move of an atom taken as 0.1 Å, the first-order changes of length include +0.02 Å for Zn–P (2.47 Å long), −0.05 to +0.05 Å for Zn–As (2.70 to 2.80 Å long) and −0.09 to +0.02 Å for Sr–P (2.95 to 3.06 Å long, and changing most at 2.99).", "For the three strongest lines, the sites with at least 15% of the kinetic energy are: Sr2 (54%) and Sr1 (30%) in the A1 line at 105 cm⁻¹; As (50%) and Sr1 (29%) in the A1 line at 148 cm⁻¹; P (84%) in the A1 line at 265 cm⁻¹. An element's sites are numbered in the structure's order.", "With a least direct gap of only 0.91 eV in r²SCAN+rVV10, the Raman strengths are rough, and in our test a gap of 1.2 eV gave ZnO the wrong strongest line. They grow fast as a gap narrows, so any error in the gap shows in them, and a laser of 2.33 eV that is near the real gap, or above it, gives other strengths, by resonance.", "Polar modes are given at their transverse frequencies, with only the Raman area that is scattered within about 15 cm⁻¹ of those. Their longitudinal and oblique waves scatter at other frequencies, up to 295 cm⁻¹, and are left out of the lines, the total and the shares.", "The remaining notes are on the crystal's structure and ground state.", "At its size, the gap in r²SCAN+rVV10 is typically 20 to 40% too narrow, by our tests, and can be under half the real one."]}, "run_times": {"this_property": ["r²SCAN+rVV10 finite-difference Γ-point phonons with their ground state (10 atoms, 80 k-points): 73 s on 16 vCPUs (AMD EPYC).", "r²SCAN DFPT permittivity and Born charges with their ground state (10 atoms, 80 k-points, 640-point k-mesh for the density and further k-points of its own for the field's response): 1.7 min on 16 vCPUs (AMD EPYC).", "r²SCAN DFPT Raman tensors and χ⁽²⁾ with their ground state (10 atoms, 108 k-points, 1,800-point k-mesh for the density and further k-points of its own for the field's response): 12 min on 16 vCPUs (AMD EPYC).", "Together these used 4.0 vCPU-hours."]}}